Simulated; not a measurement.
{"formula": "Sb2F13", "space_group": "P-1", "property": "magnetic moments under pressure", "method": {"name": "r²SCAN+rVV10, from cells of slightly less and more volume with the shape and atoms relaxed, at 0 K", "program": "dft", "known_error": "In our tests of r²SCAN on three strongly magnetic metals, the net moment's fall with pressure was within 12% of the measured one in two of them, but three times too small in YFe₂, and in 29 crystals whose d ln m/d ln V was 1 or more, another meta-GGA found no magnetic order in half, and typically differed by a factor of two in the rest."}, "notes": ["Its molecules, chains or layers are only weakly bound to one another, so the modulus, and any slope per GPa, is rough.", "The values leave out spin–orbit coupling.", "The remaining notes are on the crystal's structure and ground state.", "r²SCAN+rVV10 can give a metal moments that are too large, or that the real one lacks, and can choose the wrong order."], "caution": "The crystal's structure or ground state is in some doubt; see the notes after the results.", "structure": {"cell": {"a": 4.911, "b": 6.611, "c": 7.252, "alpha": 69.33, "beta": 83.13, "gamma": 69.59}, "sites": [["Sb", "2i", 0.1522, 0.1239, 0.7236], ["F", "1a", 0, 0, 0], ["F", "2i", 0.1179, 0.8658, 0.6897], ["F", "2i", 0.2403, 0.7107, 0.3467], ["F", "2i", 0.1547, 0.3645, 0.8044], ["F", "2i", 0.2965, 0.2368, 0.473], ["F", "2i", 0.4165, 0.5194, 0.0793], ["F", "2i", 0.5196, 0.9441, 0.8398]], "relaxed_in": "r²SCAN+rVV10", "starting_structure": "a calculated one from the Materials Project"}, "values": {"log_moment_slope_with_log_volume": 0.04, "hydrostatic_bulk_modulus_GPa": 13.8}, "ground_state": {"method": "r²SCAN+rVV10", "program": "dft", "energy_above_hull_meV_per_atom": 50, "magnetic_order": "ferromagnetic"}, "notes_on_the_results": {"notes": ["With 2% less and more volume (steps of 0.02 in ln V), and the shape and atoms relaxed, in the same magnetic order, the pressure changes by +0.30 and −0.25 GPa, which is a bulk modulus of 13.8 GPa. Each 1% of volume changes a by 0.38%, b by 0.40% and c by 0.20%, and the angles too.", "The integral of the spin density's size, which is 0.07 μB per atom, changes by −0.08% when squeezed and by +0.07% when stretched, so d ln m/d ln V is 0.04. The net moment doesn't change.", "The remaining notes are on the crystal's structure and ground state.", "The crystal's relaxation moved far from the starting structure.", "The crystal's carriers and moments are those of holes in its anions' p bands. A functional without exact exchange spreads such holes too far, and so can a hybrid on the same symmetric structure. A real crystal would probably trap them, on single anions or in bonds between two, and not be a magnetic metal. The crystal's molecules are separate and have unpaired electrons, so the run could miss a gap that needs those to stay on their own molecules, or the molecules to distort or pair up."]}, "run_times": {"this_property": ["r²SCAN+rVV10 relaxation in a fixed cell, 11 runs (15 atoms, 462 k-points, spin-polarised): from 23 s (1 step) to 4.4 min (6 steps) on 16 vCPUs, summing to 18 min."]}}